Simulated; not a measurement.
{"formula": "TaNb2VSe8", "space_group": "R3m", "property": "orbital make-up of the electronic states", "method": {"name": "r²SCAN+rVV10, with Löwdin's projections of the states", "program": "our DFT code", "known_error": "In our tests on 61 crystals, our DFT code and VASP agreed within 0.05 eV on a centre and 1 point on a share nine times in ten, but another choice of orbitals often changes a share by 10 to 60% of itself, and typically moves a centre by 0.1 eV, or by 0.3 for an early metal's d and 0.7 for a metal's p."}, "notes": ["Our DFT code projects the states on free atoms' orbitals, made orthogonal by Löwdin's method, and our own script averages over energy, so counts and shares are approximate.", "A shell's centre is the mean energy of the middle 80% of its filled states, over all its element's atoms, and its marks are the means around their 10% and 90% points. Its count includes its share of the bonds, so a formally empty shell has one too.", "Energies are from the Fermi level, and states are counted down to −17 eV. A shell may have gaps between its marks, so its centre is a mean and needn't be a level. Weight in a distant band can pull a mark far out, and the centre too.", "Densities of states are of both spins, and are converged to about 5%, except beside narrow peaks and in dips. Those at the Fermi level are averaged over about 0.1 eV, so beside a steep edge they take in its tail.", "The rest of the states lies in shells that aren't named, such as most elements' outer s, or in no orbital, as between the atoms. Most metals' empty p shells aren't projected on, so their neighbours' counts and shares take in part of that weight.", "These states are calculated without spin–orbit coupling, which would split Se 4p and Ta 5d.", "The remaining notes are on the crystal's structure and ground state.", "Without a U, r²SCAN+rVV10 can turn an insulating sulfide or selenide with moments into a metal, as r²SCAN did GaV₄S₈ in our tests, though most such metals had no gap in HSE06 either.", "r²SCAN+rVV10 can give a metal moments that are too large, or that the real one lacks, and can choose the wrong order."], "caution": "The crystal's structure or ground state is in some doubt; see the notes after the results.", "structure": {"cell": {"a": 3.441, "c": 77.075}, "sites": [["Ta", "3a", 0, 0, 0], ["Nb", "3a", 0, 0, 0.249], ["Nb", "3a", 0, 0, 0.4982], ["V", "3a", 0, 0, 0.7493], ["Se", "3a", 0, 0, 0.0625], ["Se", "3a", 0, 0, 0.1029], ["Se", "3a", 0, 0, 0.3117], ["Se", "3a", 0, 0, 0.355], ["Se", "3a", 0, 0, 0.5606], ["Se", "3a", 0, 0, 0.6042], ["Se", "3a", 0, 0, 0.8098], ["Se", "3a", 0, 0, 0.8533]], "relaxed_in": "r²SCAN+rVV10", "starting_structure": "a calculated one, made by putting other elements into a structure from the Materials Project or the Crystallography Open Database and relaxing it with the learned potential PET-OMat"}, "values": {"filled_shells": {"Ta 5d": {"electrons_per_atom": 3.9, "centre_eV": null, "lower_mark_eV": null, "upper_mark_eV": -0.5}, "Nb 4d": {"electrons_per_atom": 4.1, "centre_eV": null, "lower_mark_eV": null, "upper_mark_eV": -0.7}, "V 3d": {"electrons_per_atom": 3.8, "centre_eV": -2.22, "lower_mark_eV": -5.4, "upper_mark_eV": -0.8}, "Se 4p": {"electrons_per_atom": 4.3, "centre_eV": -3.07, "lower_mark_eV": -5.1, "upper_mark_eV": -1.2}}, "states_at_the_fermi_level_per_eV_per_atom": 0.33, "mean_states_per_eV_per_atom_in_ranges_from_the_fermi_level": {"−1.5 to 0 eV": 0.54, "−0.3 to 0 eV": 0.19, "0 to 0.3 eV": 0.5, "0 to 1.5 eV": 0.32}, "shares_at_the_fermi_level_percent": {"Nb 4d": 42, "Ta 5d": 25, "Se 4p": 20, "V 3d": 7, "the rest": 6}, "states_at_the_fermi_level_per_eV_per_atom_of_its_element": {"Ta 5d": 0.97, "Nb 4d": 0.82, "V 3d": 0.29, "Se 4p": 0.097}}, "ground_state": {"method": "r²SCAN+rVV10", "program": "our DFT code", "energy_above_hull_meV_per_atom": 19, "magnetic_order": "ferromagnetic", "kind_of_order_is_decided_in_this_method": false}, "notes_on_the_results": {"notes": ["Part of Ta 5d lies far down, among the s bands, which pull its lower mark down to −8.8 eV, and can pull its centre too, which comes out at −3.02 eV, so neither is given as a value.", "Part of Nb 4d lies far down, among the s bands, which pull its lower mark down to −8.2 eV, and can pull its centre too, which comes out at −2.94 eV, so neither is given as a value.", "Within 1.5 eV of the Fermi level the density of states, per eV and atom and averaged over about 0.1 eV, is highest (1.03) at the lower end of that range. Within 1.5 eV of the Fermi level it is lowest (0.075) at +1.35 eV.", "The remaining notes are on the crystal's structure and ground state.", "The crystal's relaxation moved far from the starting structure.", "The magnetic order is undecided, since the lowest states are too close to rank with confidence."]}, "run_times": {"this_property": ["Our DFT code, r²SCAN+rVV10 single point with density of states, with its SCF unconverged (12 atoms, 12×12×12 k-mesh, 22×22×22 k-mesh for the density of states, spin-polarised): 13 min on 16 vCPUs (AMD EPYC).", "Our DFT code, r²SCAN+rVV10 single point with density of states (12 atoms, 12×12×12 k-mesh, 22×22×22 k-mesh for the density of states, spin-polarised): 23 min on 32 vCPUs (AMD EPYC).", "Our DFT code, r²SCAN+rVV10 single point with density of states (12 atoms, 18×18×18 k-mesh, 22×22×22 k-mesh for the density of states, spin-polarised): 28 min on 16 vCPUs (AMD EPYC).", "Together these used 23 vCPU-hours."]}}